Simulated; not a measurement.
{"formula": "Cu2MnSnS4", "space_group": "I-42m", "property": "refractive index and optical absorption", "method": {"name": "r²SCAN by independent particles, moved to HSE06's gap, without excitons, local fields, phonons or spin–orbit coupling", "program": "dft", "known_error": "We have no test on magnets, and in our tests on 54 other crystals with direct gaps over 1.2 eV, it missed the refractive index measured below the gap by 3% on average."}, "notes": ["HSE06 can hold up moments and open a false gap in a compound that is really a metal, as many with one d electron or a mixed valence are.", "The onsets share the error of HSE06's gap. In our tests on 44 magnetic insulators of 3d metals, HSE06 missed the measured gap, mostly an edge of absorption, by 0.7 eV on average, and was usually too wide.", "The remaining notes are on the crystal's structure and ground state.", "r²SCAN can choose the wrong magnetic order, or give one to a crystal that really has none."], "caution": "Some of these results are doubtful; see the notes after them.", "values": {"refractive_index_at_long_wavelengths": 2.77, "electronic_permittivity": 7.69, "refractive_index_at_589_nm": 2.96, "refractive_index_at_589_nm_by_polarisation": {"across c": 2.89, "along c": 3.1}, "birefringence_at_long_wavelengths": 0.108, "birefringence_at_589_nm": 0.21, "abbe_number": null, "onset_of_direct_absorption_at_1_per_μm_eV": 1.38, "onset_above_band_gap_eV": 0.03, "onset_of_direct_absorption_at_10_per_μm_eV": 2.31, "direct_absorption_at_589_nm_per_μm": 8.2, "efficiency_of_an_ideal_solar_cell_0.5_μm_thick_by_direct_absorption_percent": 32.5}, "structure": {"cell": {"a": 5.484, "c": 10.808}, "sites": [["Cu", "4d", 0, 0.5, 0.25], ["Mn", "2a", 0, 0, 0], ["Sn", "2b", 0, 0, 0.5], ["S", "8i", 0.2481, 0.2481, 0.1349]], "relaxed_in": "r²SCAN", "starting_structure": "a calculated one from the Materials Project"}, "ground_state": {"method": "r²SCAN", "program": "dft", "energy_above_hull_meV_per_atom": 7, "magnetic_order": "antiferromagnetic"}, "notes_on_the_results": {"notes": ["Every transition is moved up by 0.83 eV, which makes the least direct gap 1.34 eV, as in HSE06. That is also its band gap.", "The transition across r²SCAN's least direct gap is weak: its Kane energy 2|p|²/m is 0.73 eV, as a mean over polarisations (0.76 across c and 0.68 along c). The first transition at that point whose mean Kane energy is 1 eV or more lies 0.06 eV higher.", "The polarisations' onsets lie close together: their spread, from where one reaches 1 per μm to where all do, is 0.07 eV.", "Up to 8 eV, the mean ε₂, smoothed, has peaks of 7.4 at 3.5 eV and 7.2 at 6.9 eV.", "Light of 589 nm lies above the direct gap, so the index there is the real part of a complex one, which we haven't tested and which can change fast with the wavelength. The mean index doesn't rise from 656 nm to 486, where it is 3.00 and 3.00, so it has no Abbe number.", "Sunlight (AM1.5G) offers 34.9 mA/cm² above the band gap of 1.34 eV, of which a film 500 nm thick on a mirror, with no reflection at its front, absorbs 33.7. With only the radiative loss of a perfect absorber with that gap, a film's efficiency would be 32.5%. That is as uncertain as the absorption near the edge.", "The shift exceeds the gap that it corrects, so the strength of the absorption near the edge is uncertain. Where that absorption is strong, the index is uncertain too, even at long wavelengths. In a magnet one shift for all transitions is crude, and those within an ion's own shell, which colour many such crystals, are missing.", "The order of its spins splits polarisations that the given structure makes alike, so the spread of the onsets is unsure, and the birefringence may owe something to that order.", "The remaining notes are on the crystal's structure and ground state.", "Without a U, the gap in r²SCAN of a compound with moments on an open d shell can be several times too narrow."]}, "run_times": {"this_property": ["HSE06 single point (16 atoms, 24 k-points, spin-polarised): 3.3 min on 16 vCPUs (AMD EPYC).", "r²SCAN single point with independent-particle optics, 2 runs (16 atoms, 128 k-points, spin-polarised): 51 s (1 k-point for the optics, 33 empty bands) and 10 min (73 empty bands) on 16 vCPUs (AMD EPYC).", "Together these used 3.8 vCPU-hours."]}}